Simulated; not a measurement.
{"layers_of": "chd", "formula": "C6H8", "series": "Only the coverage changes.", "abbreviations": {"chd": "1,3-cyclohexadiene, C6H8"}, "face": "RuAl(110)", "about": "Part of a network of reactions for the thermal atomic layer deposition of RuAl on itself. The slab was cut from the crystal at rev-vdW-DF2's lattice (a = 2.993 Å), and is 6.3 Å thick, with its lowest 50% of atoms held and Al and Ru outermost. In rev-vdW-DF2 its surface energy is 42% above that of the lowest face that was tried, (100), at chemical potentials midway between those of the film's equilibria with its two neighbouring solids. In rev-vdW-DF2's tests of this slab with Cl, CO and an adatom, a finer k-mesh than the energies' moved an energy of adsorption by up to 0.007 eV (0.4%), a wider cell (where the site was the same) by 0.01 eV (0.6%), and more held layers by 0.05 eV (2.7%), where the percentages are of those energies' mean size. The clean slab has no moment in rev-vdW-DF2, but r²SCAN+rVV10 has a magnetic state that is 1 meV an atom lower, which isn't used.", "method": "Plane-wave PAW DFT in our DFT code. rev-vdW-DF2 made the structures and vibrations, from starts that learned potentials proposed, and r²SCAN+rVV10, optB88-vdW and RPBE are single points on those structures. optB88-vdW is close kin to rev-vdW-DF2, so their agreement shows little. RPBE has no dispersion, so it binds large fragments too weakly, to the slab and to each other. A star marks what is adsorbed. Energies are electronic, with no zero-point energy unless they say so. PET-MAD ran with D3 dispersion. The slab is Al56Ru56, with its lowest 56 atoms held, in a cell of 1.77 nm² by 25 Å, with a dipole correction. Its k-mesh is 2×2 shifted for structures and 3×3 shifted for energies, which are extrapolated from a Gaussian smearing of 0.2 eV. Each energy had a search for lower electronic states. rev-vdW-DF2's also tested for a magnet, and the other methods have spin only where it found one. Each layer is the lowest that was found with every copy whole and touching the slab, and with no atom of the slab over about 1.8 Å from its site. It has to repeat with the cell, so an order that doesn't fit is missed. Copies may not come within bonding distance, of about 1.25 single bonds, except by metal, Si or B atoms, or as bare P. Nothing here tests a layer against breaking up, or against a compound of the film. The cell holds only a few copies, and some counts can't pack evenly in it. So where the binding jumps, and by how much, depends on the cell as well as on the ligand. ", "known_errors": ["Against 9 binding energies of H, O and small molecules on Ru, Rh and Ir, derived from measurements, the mean absolute error was 0.33 eV (29% of the mean size) in rev-vdW-DF2, 0.49 (43%) in r²SCAN+rVV10, 0.33 (29%) in optB88-vdW and 0.29 (25%) in RPBE. In rev-vdW-DF2, all of them were too strong. RPBE's error is mostly that of NH₃ and two alkanes, which it binds too weakly or not at all. In rev-vdW-DF2, 7 differences between them of over 0.2 eV (0.61 on average) were 25% off, and 100% had the right sign. So rev-vdW-DF2 missed our pass mark (0.2 eV and 25%, with differences under 50% off and 85% right in sign). Trends between faces are barely tested. No measured case had a halogen, a precursor or a large ligand, or was on Mo or a compound.", "Against the 7 densest layers seen in vacuum on Ru and Rh, the mean absolute error was 0.10 of a layer (17% of the mean size) in rev-vdW-DF2, 0.14 (23%) in r²SCAN+rVV10, 0.10 (17%) in optB88-vdW and 0.08 (14%) in RPBE. Ours end where one more molecule binds by under 30 kT, partly at assumed temperatures, and Cl's and Br's were 56% and 31% too dense in rev-vdW-DF2, though slow sticking may limit the measured ones. Against 2 measured falls of binding with coverage on Ru, the mean absolute error was 0.18 eV (41% of the mean size) in rev-vdW-DF2, 0.15 (34%) in r²SCAN+rVV10, 0.18 (40%) in optB88-vdW and 0.07 (16%) in RPBE. So rev-vdW-DF2 met our pass mark (20% in the layers, and 0.2 eV and 50% in the falls). No measured case was of a large ligand, or on Mo or a compound.", "For 42 random fragments and faces, a search twice as long from another seed differed by 0.010 eV a copy on average over 216 counts (4% of their mean change with coverage), and 0.24 at worst, where no atom of the slab had moved by over 0.8 Å. Where one had, it was 0.037 eV a copy on average over 69 counts (11% of their mean change with coverage), and 0.23 at worst.", "In 54 random cases with no spin in the narrower cells, VASP's r²SCAN+rVV10 gave the changes in a copy's mean energy with coverage within 0.011 eV of this program's on average (2.4% of their mean size), and 0.05 eV at worst."], "search": "At each count the learned potential PET-MAD began 64 to 144 relaxations, of ordered and random arrangements and of changes to the lowest. Another learned potential also ranked the lowest, with short anneals. DFT relaxed up to 5 of each count, and a lower one may exist.", "reaction": "chd(g) → chd*", "how_to_read": "A further copy's energy is the mean for those added since the row before. Structures have z from the clean slab's highest atom, and leave out H. Distances between copies leave out H.", "clean_face_in_rev-vdW-DF2": {"sides_Å": [[14.66, 0.0], [-4.89, 12.1]], "repeats_of_its_smallest_cell": 14, "work_function_eV": 4.91, "highest_atoms_Å": "Al 8.55 8.64 -2.13; Al 11.00 5.18 -2.13; Al 13.44 1.73 -2.13; Al 6.11 6.91 -2.13; Al 8.55 3.46 -2.13; Al 11.00 0.00 -2.13; Al 1.22 8.64 -2.13; Al 3.66 5.18 -2.13; Al 6.11 1.73 -2.13; Al 3.66 10.37 -2.13; Al -1.22 6.91 -2.13; Al 1.22 3.46 -2.13; Al 3.67 0.00 -2.13; Al -3.67 10.37 -2.13; Ru 6.11 9.50 -2.13; Ru 8.55 6.05 -2.13; Ru 11.00 2.59 -2.13; Ru 3.67 7.78 -2.13; Ru 6.11 4.32 -2.13; Ru 8.55 0.86 -2.13; Ru -1.22 9.50 -2.13; Ru 1.22 6.05 -2.13; Ru 3.67 2.59 -2.13; Ru 1.22 11.23 -2.13; Ru 11.00 7.78 -2.13; Ru -1.22 4.32 -2.13; Ru 1.22 0.86 -2.13; Ru 8.55 11.23 -2.13; Al 7.33 10.37 0.00; Al 9.77 6.91 0.00; Al 12.22 3.46 0.00; Al 4.89 8.64 0.00; Al 7.33 5.19 0.00; Al 9.78 1.73 0.00; Al 0.00 10.37 0.00; Al 2.44 6.91 0.00; Al 4.89 3.46 0.00; Al 7.33 0.00 0.00; Al -2.45 8.64 0.00; Al 0.00 5.18 0.00; Al 2.44 1.73 0.00; Al 0.00 0.00 0.00; Ru 7.33 7.78 -0.03; Ru 9.77 4.32 -0.03; Ru 12.22 0.87 -0.04; Ru 4.88 6.05 -0.04; Ru 7.33 2.59 -0.03; Ru 4.89 11.23 -0.03; Ru 0.00 7.78 -0.04; Ru 2.45 4.32 -0.03; Ru 4.89 0.86 -0.04; Ru 2.44 9.51 -0.03; Ru -2.44 6.05 -0.03; Ru 0.00 2.59 -0.03; Ru -2.44 11.23 -0.04; Ru 9.77 9.50 -0.03"}, "layers": [{"copies": 1, "per_nm²": 0.6, "each_further_copy_eV": {"rev-vdW-DF2": -2.12, "r²SCAN+rVV10": -2.3, "optB88-vdW": -2.0, "RPBE": -0.73, "range": "1.57 eV, 88% of their mean size (0.30 eV without RPBE)", "signs": "agree"}, "in_rev-vdW-DF2": {"copies_by_their_bonds": {"C to 1 Ru (×4)": 1}, "bonds_to_the_slab_Å": {"C–Ru": "2.23 to 2.28"}, "mean_bader_charge_e": -0.43, "work_function_eV": 4.5, "largest_move_of_a_slab_atom_Å": 0.2, "structure_Å": "C 9.54 8.63 2.20; C 8.42 7.67 2.15; C 7.09 8.12 2.35; C 6.88 9.46 3.04; C 7.95 10.54 2.76; C 9.31 10.02 2.33"}}, {"copies": 2, "per_nm²": 1.1, "each_further_copy_eV": {"rev-vdW-DF2": -2.19, "r²SCAN+rVV10": -2.39, "optB88-vdW": -2.09, "RPBE": -0.76, "range": "1.63 eV, 88% of their mean size (0.30 eV without RPBE)", "signs": "agree"}, "mean_of_all_copies_eV": {"rev-vdW-DF2": -2.16, "r²SCAN+rVV10": -2.35, "optB88-vdW": -2.04, "RPBE": -0.75}, "in_rev-vdW-DF2": {"copies_by_their_bonds": {"C to 1 Ru (×4)": 2}, "bonds_to_the_slab_Å": {"C–Ru": "2.21 to 2.28"}, "to_the_nearest_other_copy_Å": "4.22", "mean_bader_charge_e": -0.47, "work_function_eV": 4.2, "largest_move_of_a_slab_atom_Å": 0.22, "structure_Å": "C 7.51 8.64 2.20; C 8.63 9.61 2.15; C 9.97 9.16 2.36; C 10.17 7.83 3.06; C 9.11 6.74 2.79; C 7.75 7.25 2.33; C 7.15 1.72 2.20; C 6.03 0.76 2.14; C 4.70 1.20 2.36; C 4.50 2.53 3.07; C 5.55 3.63 2.79; C 6.91 3.12 2.33"}}, {"copies": 3, "per_nm²": 1.7, "each_further_copy_eV": {"rev-vdW-DF2": -2.13, "r²SCAN+rVV10": -2.33, "optB88-vdW": -2.04, "RPBE": -0.55, "range": "1.78 eV, 101% of their mean size (0.29 eV without RPBE)", "signs": "agree"}, "mean_of_all_copies_eV": {"rev-vdW-DF2": -2.15, "r²SCAN+rVV10": -2.34, "optB88-vdW": -2.04, "RPBE": -0.68}, "in_rev-vdW-DF2": {"copies_by_their_bonds": {"C to 1 Ru (×4)": 3}, "bonds_to_the_slab_Å": {"C–Ru": "2.21 to 2.29"}, "to_the_nearest_other_copy_Å": "3.69 to 4.04", "mean_bader_charge_e": -0.49, "work_function_eV": 3.93, "largest_move_of_a_slab_atom_Å": 0.23, "structure_Å": "C 7.52 8.65 2.20; C 8.66 9.60 2.16; C 9.99 9.13 2.37; C 10.18 7.79 3.06; C 9.09 6.72 2.79; C 7.74 7.25 2.34; C 0.33 8.80 2.16; C 1.63 9.49 2.21; C 2.85 8.75 2.31; C 2.83 7.29 2.72; C 1.43 6.70 3.03; C 0.25 7.39 2.36; C 6.92 1.78 2.23; C 5.67 0.98 2.23; C 4.40 1.61 2.29; C 4.27 3.07 2.71; C 5.59 3.86 2.84; C 6.87 3.20 2.33"}}, {"copies": 4, "per_nm²": 2.3, "each_further_copy_eV": {"rev-vdW-DF2": -2.19, "r²SCAN+rVV10": -2.4, "optB88-vdW": -2.12, "RPBE": -0.59, "range": "1.81 eV, 99% of their mean size (0.28 eV without RPBE)", "signs": "agree"}, "mean_of_all_copies_eV": {"rev-vdW-DF2": -2.16, "r²SCAN+rVV10": -2.36, "optB88-vdW": -2.06, "RPBE": -0.66}, "in_rev-vdW-DF2": {"copies_by_their_bonds": {"C to 1 Ru (×4)": 4}, "bonds_to_the_slab_Å": {"C–Ru": "2.21 to 2.28"}, "to_the_nearest_other_copy_Å": "3.63 to 3.64", "mean_bader_charge_e": -0.52, "work_function_eV": 3.73, "largest_move_of_a_slab_atom_Å": 0.24, "structure_Å": "C 7.69 8.77 2.18; C 8.98 9.47 2.22; C 10.21 8.75 2.31; C 10.22 7.28 2.72; C 8.83 6.67 3.01; C 7.63 7.36 2.37; C 0.36 8.77 2.18; C 1.66 9.47 2.22; C 2.89 8.75 2.31; C 2.89 7.28 2.72; C 1.50 6.67 3.01; C 0.30 7.36 2.37; C 14.29 1.63 2.19; C 13.00 0.91 2.23; C 11.76 1.61 2.31; C 11.73 3.08 2.72; C 13.11 3.74 2.97; C 14.32 3.05 2.36; C 6.96 1.61 2.18; C 5.67 0.90 2.22; C 4.44 1.61 2.31; C 4.42 3.08 2.72; C 5.81 3.71 3.00; C 7.01 3.02 2.36"}}, {"copies": 5, "per_nm²": 2.8, "each_further_copy_eV": {"rev-vdW-DF2": 0.09, "r²SCAN+rVV10": -0.32, "optB88-vdW": 0.24, "RPBE": 2.57, "range": "2.89 eV, 359% of their mean size (0.56 eV without RPBE)", "signs": "differ"}, "mean_of_all_copies_eV": {"rev-vdW-DF2": -1.71, "r²SCAN+rVV10": -1.95, "optB88-vdW": -1.6, "RPBE": -0.01}, "in_rev-vdW-DF2": {"copies_by_their_bonds": {"C to 1 Al and 1 Ru; C to 1 Ru (×3)": 3, "C to 1 Ru (×3); H to 1 Ru": 1, "C to 1 Ru (×4)": 1}, "bonds_to_the_slab_Å": {"C–Al": "2.29 to 2.42", "C–Ru": "2.15 to 2.42", "H–Ru": "1.99"}, "to_the_nearest_other_copy_Å": "3.08 to 3.28", "mean_bader_charge_e": -0.57, "work_function_eV": 3.63, "largest_move_of_a_slab_atom_Å": 0.23, "structure_Å": "C 6.77 2.29 2.34; C 5.39 1.88 2.06; C 5.03 0.53 2.37; C 6.07 -0.29 3.13; C 6.83 0.60 4.13; C 7.42 1.77 3.41; C 6.16 13.27 2.07; C 4.88 12.53 1.92; C 4.79 11.17 2.37; C 5.83 10.81 3.41; C 7.25 11.18 3.01; C 7.35 12.55 2.36; C 1.48 4.75 2.09; C 0.12 4.22 1.92; C -0.22 2.89 2.33; C 0.76 2.25 3.30; C 2.23 2.46 2.94; C 2.53 3.83 2.34; C 6.65 7.90 2.13; C 5.26 7.45 2.02; C 4.92 6.11 2.36; C 5.92 5.38 3.23; C 7.40 5.59 2.87; C 7.69 6.95 2.27; C -2.97 11.10 2.19; C -4.35 10.65 2.10; C -4.67 9.27 2.32; C -3.62 8.43 3.03; C -2.18 8.71 2.61; C -1.92 10.14 2.15"}}, {"copies": 6, "per_nm²": 3.4, "each_further_copy_eV": {"rev-vdW-DF2": -0.4, "r²SCAN+rVV10": -0.63, "optB88-vdW": -0.35, "RPBE": 1.73, "range": "2.36 eV, 304% of their mean size (0.28 eV without RPBE)", "signs": "differ, but only by RPBE's"}, "mean_of_all_copies_eV": {"rev-vdW-DF2": -1.49, "r²SCAN+rVV10": -1.73, "optB88-vdW": -1.39, "RPBE": 0.28}, "in_rev-vdW-DF2": {"copies_by_their_bonds": {"C to 1 Al and 1 Ru; C to 1 Ru (×3)": 4, "C to 1 Ru (×3)": 1, "C to 1 Ru (×3); H to 1 Ru": 1}, "bonds_to_the_slab_Å": {"C–Al": "2.30 to 2.49", "C–Ru": "2.14 to 2.43", "H–Ru": "1.86"}, "to_the_nearest_other_copy_Å": "3.03 to 3.16", "mean_bader_charge_e": -0.55, "work_function_eV": 3.55, "largest_move_of_a_slab_atom_Å": 0.26, "structure_Å": "C 6.82 2.37 2.36; C 5.44 1.97 2.07; C 5.06 0.63 2.39; C 6.08 -0.21 3.16; C 6.85 0.67 4.16; C 7.46 1.83 3.42; C 11.74 5.91 2.19; C 10.34 5.51 2.00; C 9.99 4.20 2.47; C 11.02 3.56 3.41; C 11.73 4.62 4.27; C 12.39 5.60 3.34; C 5.78 13.04 1.93; C 4.58 12.19 1.95; C 4.69 10.86 2.42; C 5.77 10.70 3.49; C 7.14 11.20 3.03; C 7.07 12.55 2.31; C 1.49 4.71 2.09; C 0.17 4.11 1.90; C -0.09 2.77 2.33; C 0.89 2.24 3.36; C 2.34 2.49 2.99; C 2.59 3.85 2.35; C 6.35 8.04 2.02; C 4.99 7.52 1.91; C 4.69 6.19 2.33; C 5.69 5.57 3.29; C 7.15 5.81 2.92; C 7.43 7.18 2.31; C -3.07 11.32 2.14; C -4.44 10.81 2.03; C -4.70 9.44 2.35; C -3.66 8.79 3.25; C -2.20 9.05 2.86; C -1.99 10.42 2.24"}}, {"copies": 7, "per_nm²": 3.9, "each_further_copy_eV": {"rev-vdW-DF2": -0.09, "r²SCAN+rVV10": -0.33, "optB88-vdW": -0.14, "RPBE": 1.93, "range": "2.26 eV, 363% of their mean size (0.24 eV without RPBE)", "signs": "differ, but only by RPBE's"}, "mean_of_all_copies_eV": {"rev-vdW-DF2": -1.29, "r²SCAN+rVV10": -1.53, "optB88-vdW": -1.21, "RPBE": 0.52}, "in_rev-vdW-DF2": {"copies_by_their_bonds": {"C to 1 Al and 1 Ru; C to 1 Ru (×3)": 4, "C to 1 Ru (×2)": 2, "C to 1 Ru (×2); H to 1 Ru (×2)": 1}, "bonds_to_the_slab_Å": {"C–Al": "2.23 to 2.47", "C–Ru": "2.17 to 2.35", "H–Ru": "1.86 to 1.88"}, "to_the_nearest_other_copy_Å": "3.03 to 3.19", "mean_bader_charge_e": -0.53, "work_function_eV": 3.49, "largest_move_of_a_slab_atom_Å": 0.28, "structure_Å": "C 2.71 8.94 3.44; C 1.89 8.90 2.24; C 0.76 8.06 2.20; C 0.40 7.34 3.49; C 1.56 6.98 4.43; C 2.57 8.09 4.47; C 11.69 5.58 2.47; C 10.28 5.38 2.10; C 9.67 4.15 2.49; C 10.17 3.49 3.79; C 11.59 3.82 4.25; C 12.26 4.91 3.49; C 6.72 2.28 2.43; C 5.34 1.93 2.05; C 4.90 0.62 2.38; C 5.85 -0.21 3.23; C 6.50 0.68 4.29; C 7.24 1.77 3.57; C -3.18 11.26 2.14; C -4.55 10.76 1.98; C -4.86 9.40 2.31; C -3.87 8.74 3.24; C -2.41 8.97 2.86; C -2.12 10.34 2.26; C 6.40 8.03 2.09; C 5.03 7.57 1.86; C 4.59 6.28 2.29; C 5.50 5.65 3.32; C 6.96 5.73 2.93; C 7.40 7.07 2.37; C 6.37 13.40 1.99; C 5.03 12.81 1.85; C 4.76 11.49 2.33; C 5.73 11.04 3.41; C 7.19 11.24 3.02; C 7.45 12.57 2.33; C 1.53 4.72 1.99; C 0.19 4.17 1.80; C -0.15 2.86 2.27; C 0.79 2.33 3.32; C 2.26 2.50 2.95; C 2.59 3.84 2.30"}}], "denser_layers": "With 8 copies PET-MAD's relaxations left no such layer: two copies came within bonding distance (59 starts); a copy rose out of contact with the slab (3 starts); a copy broke up (2 starts). DFT didn't try that count. So the last row is where the search ended, and a real layer may saturate before or after it.", "unevenness": "In rev-vdW-DF2 these counts lie above patches of a thinner and a denser layer: 5 (0.24 eV a cell). Either the copies gather into islands, or the cell or the search missed a lower arrangement.", "whether_the_methods_agree_on_further_copies": {"margin_eV": 0.05, "on_each_member's_sign": {"agree": 4, "disagree": 3}, "on_each_pair's_order": {"agree": 14, "disagree": 1, "too_close_to_tell": 6}}, "run_times": ["a search for a fragment's layers with the learned potential PET-MAD (224 atoms): 7,406 s on 16 vCPUs (Intel Xeon).", "anneals by molecular dynamics, and relaxations with a learned potential, and not DFT, 7 runs (126 to 210 atoms): 108 to 133 s each on one shared H100.", "relaxations with a learned potential, and not DFT, 7 runs (126 to 210 atoms): 1 to 5 s each on one shared H100.", "rev-vdW-DF2 relaxation of a slab in our DFT code, 31 runs (112 to 210 atoms): 59 to 1,236 s each on 16 vCPUs (AMD EPYC, Intel Xeon).", "rev-vdW-DF2 single point on a slab in our DFT code, with a search for lower electronic states, 8 runs (112 to 196 atoms): 43 to 1,241 s each on 16 vCPUs (AMD EPYC, Intel Xeon).", "r²SCAN+rVV10 single point on a slab in our DFT code, with a search for lower electronic states, 7 runs (112 to 196 atoms): 177 to 580 s each on 16 vCPUs (AMD EPYC, Intel Xeon).", "optB88-vdW single point on a slab in our DFT code, with a search for lower electronic states, 7 runs (112 to 196 atoms): 83 to 302 s each on 16 vCPUs (AMD EPYC, Intel Xeon).", "RPBE single point on a slab in our DFT code, with a search for lower electronic states, 7 runs (112 to 196 atoms): 68 to 205 s each on 16 vCPUs (AMD EPYC, Intel Xeon).", "rev-vdW-DF2 single point on a slab in our DFT code, with a search for lower electronic states (210 atoms): 1,020 s on 32 vCPUs (Intel Xeon).", "r²SCAN+rVV10 single point on a slab in our DFT code, with a search for lower electronic states (210 atoms): 235 s on 32 vCPUs (Intel Xeon).", "optB88-vdW single point on a slab in our DFT code, with a search for lower electronic states (210 atoms): 203 s on 32 vCPUs (Intel Xeon).", "RPBE single point on a slab in our DFT code, with a search for lower electronic states (210 atoms): 64 s on 32 vCPUs (Intel Xeon)."]}